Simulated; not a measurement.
{"step": "TiNBr3* → TiNBr2* + Br*", "face": "TiN(100)", "about": "Part of a network of reactions for the thermal atomic layer deposition of TiN on itself. The slab was cut from the crystal at rev-vdW-DF2's lattice (a = 4.230 Å), and is 6.4 Å thick, with its lowest 50% of atoms held and N and Ti outermost. In rev-vdW-DF2 it had the lowest surface energy of 6 endings with the film's own formula, of 6 low-index faces that aren't polar, each in its smallest cell. In rev-vdW-DF2's tests of this slab with Cl, CO and an adatom, a finer k-mesh than the energies' moved an energy of adsorption by up to 0.03 eV (1.4%), a wider cell (where the site was the same) by 0.010 eV (0.5%), and more held layers by 0.12 eV (6.2%), where the percentages are of those energies' mean size. Its low work function can bring the program's warning of density in the vacuum, but 7.5 Å more vacuum moved the energies of NH₃, NH₂ and Br by under 0.001 eV (0.1% of their binding). Vibrations are taken on a rigid slab, so by the reduced mass the stretch of a bond to one of its N, other than H's, can be a quarter or more too low.", "method": "Plane-wave PAW DFT in our DFT code. rev-vdW-DF2 made the structures and vibrations, from starts that learned potentials proposed, and r²SCAN+rVV10, optB88-vdW and RPBE are single points on those structures. optB88-vdW is close kin to rev-vdW-DF2, so their agreement shows little, and RPBE has no dispersion, so it binds large fragments too weakly. A star marks what is adsorbed. Each fragment is alone in its cell on a clean face, where a film that grows is crowded and rough. Energies are electronic, with no zero-point energy unless they say so. The slab is Ti48N48, with its lowest 48 atoms held, in a cell of 1.07 nm² by 22.5 Å, with a dipole correction. Its k-mesh is 2×2 shifted for structures and 3×3 for energies, which are extrapolated from a Gaussian smearing of 0.2 eV. Each energy had a search for lower electronic states. rev-vdW-DF2's also tested for a magnet, and the other methods have spin only where it found one. Wavenumbers are with the slab held still, so by the reduced mass the stretch of a bond to one of its atoms is too low, by up to about half where that atom is much the lighter. Reactants and products are each at their lowest found, and apart, from runs that aren't among those timed here. Atoms count as bonded within 1.22 times the sum of their covalent radii plus 0.1 Å, and hollows of different stacking aren't told apart.", "search": "The learned potential PET-MAD began 18 scans and 40 guesses with the bonds half made, and refined the lowest, which it also tried at 24 other places. Another learned potential climbed from 32 copies of the lowest tops. DFT tried 1 of the lowest paths, and a lower one may exist. Moves between sites and conformers are taken to be faster than the step. One calculator jumped between all these structures, which is the likely cause of any warning on its trajectory's energy.", "known_errors": ["Against 15 barriers of small molecules on Ru, Rh, Ir and NiAl, derived from measurements (three are those of functionals that match molecular beams, one of them RPBE), the mean absolute error was 0.41 eV (46% of the mean size) in rev-vdW-DF2, 0.50 (55%) in r²SCAN+rVV10, 0.35 (39%) in optB88-vdW and 0.16 (18%) in RPBE. On average rev-vdW-DF2 put the 7 from the gas 0.56 eV (77%) too low, the 5 splittings on the surface 0.29 eV (31%) too low and the 3 recombinations 0.28 eV (22%) too high. In rev-vdW-DF2, 29 differences between them of over 0.2 eV (0.87 on average) were 58% off, and 86% had the right sign. So rev-vdW-DF2 missed our pass mark (0.2 eV and 25%, with differences under 50% off and 85% right in sign). RPBE met it. Trends between faces are barely tested. No measured case had a halogen, a precursor or a large ligand, or was on Mo or a silicide.", "In all 26 whole reactions that were checked against tabulated enthalpies (of metal halides, carbonyls and RuO₄), all four methods put the way from the gaseous precursor to the film too far uphill, by a mean 1.6 to 1.9 eV a molecule (47% to 57% of the mean size). Their spread doesn't show this error, and how it's shared among the steps is unknown.", "A random 162 steps were searched again on PET-MAD alone, about three times as hard and from another seed. In rev-vdW-DF2 its top was over 0.1 eV lower (about 14% of a typical barrier) in 24, and that much higher in 11. Only 10 of the lower ones were converged saddles that lead to the products, and those were at most 0.5 eV lower.", "As a test of the program alone, VASP made r²SCAN+rVV10 single points on the same structures for 1099 steps of smaller fragments without spin. Its barriers differed from our DFT code's by a mean 0.004 eV (0.6% of their mean size), and by at most 0.03."], "outcome": "The top is a saddle that was converged on DFT's forces, with a negative curvature along its mode. DFT relaxations from its two sides gave the structures before and after it. Those could stop at 0.05 eV/Å, so either may be a shelf and no true minimum.", "top_above_the_reactants_eV": {"rev-vdW-DF2": 0.47, "r²SCAN+rVV10": 0.52, "optB88-vdW": 0.47, "RPBE": 0.42, "range": "0.10 eV, 21% of their mean size (0.05 eV without RPBE)"}, "reaction_energy_eV": {"rev-vdW-DF2": 0.21, "r²SCAN+rVV10": 0.21, "optB88-vdW": 0.19, "RPBE": -0.06, "range": "0.27 eV, 161% of their mean size (0.02 eV without RPBE)", "signs": "differ, but only by RPBE's"}, "rates": {"about": "By transition-state theory, at kT/h over the highest in free energy of the top and the two sides, with no tunnelling, diffusion or count of equivalent paths. Where two fragments meet, a constant is per site, and is to be multiplied by both coverages. The adsorbate's atoms vibrate harmonically on a rigid slab, with imaginary modes and those under 50 cm⁻¹ raised to that, which understates the entropy of what is loosely bound.", "°C": [200, 300, 400], "forward": {"rev-vdW-DF2_zero_point_change_to_the_top_eV": -0.01, "rev-vdW-DF2_prefactor_over_the_top_at_300_°C_per_s": "4.0e+12", "log10_rate_constant_per_s": {"rev-vdW-DF2": [7.6, 8.5, 9.1], "r²SCAN+rVV10": [7.1, 8.1, 8.7], "optB88-vdW": [7.7, 8.6, 9.2], "RPBE": [8.2, 9.0, 9.5], "range": [1.1, 0.9, 0.8], "range_without_RPBE": [0.6, 0.5, 0.5]}}, "backward": {"rev-vdW-DF2_zero_point_change_to_the_top_eV": 0.0, "rev-vdW-DF2_prefactor_over_the_top_at_300_°C_per_s": "6.7e+11", "log10_rate_constant_per_s": {"rev-vdW-DF2": [9.0, 9.5, 9.8], "r²SCAN+rVV10": [8.5, 9.0, 9.5], "optB88-vdW": [8.9, 9.4, 9.8], "RPBE": [6.8, 7.6, 8.3], "range": [2.2, 1.9, 1.5], "range_without_RPBE": [0.5, 0.5, 0.3]}}}, "in_rev-vdW-DF2": {"apart": {"TiNBr3*": "Ti to 1 N and 4 Ti; Br to 1 Ti (×3); N to 1 Ti", "TiNBr2*": "Ti to 1 N and 4 Ti; Br to 1 Ti (×2); N to 1 Ti", "Br*": "Br to 1 Ti"}, "along_the_path": {"before": {"eV_against_the_top_on_the_structures_mesh": -0.47, "parting_Ti1–Br3_Å": 2.74, "bonded": "Ti to 1 N and 4 Ti; Br to 1 Ti (×3); N to 1 Ti"}, "top": {"eV_against_the_top_on_the_structures_mesh": 0.0, "parting_Ti1–Br3_Å": 3.92, "bonded": "Ti to 1 N and 4 Ti; Br to 1 Ti (×2); Br to 2 Ti; N to 1 Ti"}, "after": {"eV_against_the_top_on_the_structures_mesh": -0.12, "parting_Ti1–Br3_Å": 5.01, "bonded": "Ti to 1 N and 4 Ti; Br to 1 Ti (×3); N to 1 Ti"}}, "at_the_top": {"bonds_to_the_slab_Å": {"Ti1–N(s)": [2.0], "Ti1–Ti(s)": [2.76, 3.06, 3.13, 3.32], "Br2–Ti(s)": [2.77], "Br3–Ti(s)": [2.73, 3.03], "Br4–Ti(s)": [2.72], "N5–Ti(s)": [1.87]}, "own_bonds_Å": {"Ti1–Br2": 2.5, "Ti1–Br4": 2.5, "Ti1–N5": 1.72}, "bader_charge_e": -1.29, "bader_charges_e": {"Ti1": 1.68, "Br2": -0.62, "Br3": -0.63, "Br4": -0.6, "N5": -1.12}, "work_function_eV": {"clean": 3.17, "with_it": 4.77}, "d_band_centre_of_the_bonded_atoms_when_clean_eV": 0.79, "largest_move_of_a_slab_atom_Å": 0.33, "wavenumbers_cm-1": "21i 52 61 75 86 97 108 133 156 196 254 316 332 593 831", "structure_Å": "Ti1 0.00 0.00 2.12; Br2 1.03 -2.20 2.72; Br3 3.46 1.83 2.43; Br4 -0.19 2.44 2.66; N5 -1.67 -0.41 2.02; Ti(s) -0.16 2.16 -0.05; Ti(s) -1.89 -0.44 0.16; Ti(s) 0.73 -2.15 -0.03; Ti(s) 2.45 0.46 -0.07; N(s) 0.28 0.02 0.14; Ti(s) 4.00 2.89 -0.02"}}, "run_times": ["a search for a fragment's poses with the learned potential PET-MAD (101 atoms): 622 s on 16 vCPUs (Intel Xeon).", "a search for a step's saddles with the learned potential PET-MAD (101 atoms): 660 s on 16 vCPUs (AMD EPYC).", "rev-vdW-DF2 search for a saddle and its ends in our DFT code, with the learned potential PET-MAD choosing the steps (101 atoms): 467 s on 16 vCPUs (Intel Xeon).", "rev-vdW-DF2 relaxation of a slab in our DFT code (96 atoms): 72 s on 16 vCPUs (Intel Xeon).", "rev-vdW-DF2 single point on a slab in our DFT code, with a search for lower electronic states, 3 runs (96 to 101 atoms): 50 to 365 s each on 16 vCPUs (AMD EPYC, Intel Xeon).", "r²SCAN+rVV10 single point on a slab in our DFT code, with a search for lower electronic states, 2 runs (96 to 101 atoms): 131 to 409 s each on 16 vCPUs (AMD EPYC, Intel Xeon).", "optB88-vdW single point on a slab in our DFT code, with a search for lower electronic states, 2 runs (96 to 101 atoms): 105 to 155 s each on 16 vCPUs (Intel Xeon).", "RPBE single point on a slab in our DFT code, with a search for lower electronic states, 2 runs (96 to 101 atoms): 47 to 122 s each on 16 vCPUs (Intel Xeon).", "searches for saddles and their ends with a learned potential, and not DFT (101 atoms): 22 s on one shared H100.", "rev-vdW-DF2 force constants of an adsorbate by finite differences in our DFT code (101 atoms): 335 s on 16 vCPUs (AMD EPYC)."]}